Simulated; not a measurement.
{"subject": "A step of wet etching: the Ge–Ge bond of GeH₃–GeH₃, attacked in water by H₂O₂ with HF, as an oxidant, with 3 further water molecules", "context": "The cluster is a free molecule that stands for one site of germanium, with no lattice to hold it. The etchant is met in mixtures of HF and H₂O₂. Clusters and etchants are crossed systematically, so this needn't be a workable etch, and one step's rate isn't a film's etch rate.", "cluster_smiles": "[GeH3:1][GeH3:2]", "etchant_smiles": "[OH:3][OH:4].F", "numbered_atoms": "1 is the centre, 2 leaves it, and 3 or an atom like it attacks, and parts from 4. Protons on N, O, S and halogens are free to move, so the names are of the starting forms.", "total_charge": 0, "method": {"search": "A learned potential (OrbMol-v2), with a correction for the solvent that we fitted to DFT, searched at random for the complexes, intermediates and saddles, with protons passing directly or by way of the other molecules. It kept only paths on which the named etchant breaks the named bond, though a water may bind the centre too, and which leave the cluster's other bonds whole. So an attack by another of the molecules, on another bond or on a capping group may be faster. Most of that search ran on a quicker network that we taught to copy the potential, which then refined the lowest. A further search sought only a 1,2-shift, in which the oxidant's O binds one end of the bond, and the other end moves on to it as the oxidant splits. All structures are closed shells, so no path by way of radicals, or of the solid's own electrons and holes, was searched.", "structures_and_vibrations": "B3LYP-D4 in PySCF, in a C-PCM continuum of water with SMD's radii (but at least 2 Å for metals), then converged the lowest candidates, followed each saddle downhill to both its ends by relaxations in short steps, and gave the vibrations, by differences of its forces. Its basis is def2-SVP on H to F, and def2-TZVP on heavier atoms without the main groups' f functions, with diffuse functions on N, chalcogens and halogens. Every structure, vibration and energy here is from DFT or beyond. ", "energies": "Final energies are single points by PySCF, in the def2-TZVPD basis with density fitting, in SMD's continuum of water at 25 °C, with SMD18's radii for Br and I and at least 2 Å for each metal. Elements past Kr have def2's scalar-relativistic core potentials, and there is no other relativity, no spin–orbit coupling and no counterpoise correction. The second continuum is C-PCM, with 1.2 times the van der Waals radii (1.32 Å for H, and at least 2.4 Å for metals) and no surface tensions. The values in a vacuum are on the same structures. There most ions with two or more negative charges don't bind their last electrons, which only the basis holds in. CCSD(T) is a composite estimate of its basis limit in a vacuum, with ωB97M-V's solvation energy added: Hartree–Fock in quadruple zeta, MP2's correlation extrapolated from triple and quadruple zeta (both by PySCF), and Psi4's DLPNO-CCSD(T) less its local MP2 in triple zeta, with its normal cut-offs, but for a tight one on pairs and looser ones on triples. The bases are jun-cc-pV(n+d)Z for H, B to F and Al to Cl, cc-pwCVnZ for the d block, and aug-cc-pwCVnZ less its highest diffuse shell for the heavier p block, with core potentials from Cu on. The d block's outer cores and the heavier p block's d shells are correlated, and other cores are frozen. On 14 small reactions of ours, the local approximation was 0.014 eV (0.6% of their mean size) from canonical CCSD(T) on average, and at most 0.04 eV (3%), and bound every complex a little too weakly.", "charges_and_bond_orders": "Charges, Wiberg's bond orders (both in intrinsic atomic orbitals) and frontier levels are ωB97M-V's in SMD. Atoms are numbered by their lines in that point's own structure, and angles are in degrees.", "free_energies": "A free energy adds to each method's energy the zero-point and thermal terms of a rigid rotor and harmonic oscillator, with Grimme's free-rotor entropy for soft modes, at 1 mol/L. Each state is the lowest arrangement that was found for it, with no symmetry number or entropy of conformers, so values are for one bond. Changes of conformer and of hydrogen bonds, the moves of protons away from an intermediate's centre or within the reactants' and products' complexes, and a metal's uptake of water are all taken to be fast.", "barriers_and_rates": "The barrier is the largest rise in free energy along the path, from the separate reactants, their complex, or any intermediate that is reached before that rise's top. B3LYP-D4, with estimated thermal terms, judges which minima off the path are so reached. But where such a minimum seemed deep enough to raise the barrier, and its way in lay within about 30 kJ/mol of that top, ωB97M-V at 25 °C settles it for all methods. Every method's barrier is along the path that is lowest by ωB97M-V, which needn't be its own lowest. Rates are Eyring's, with no tunnelling or recrossing. The continuum is that of pure water at 25 °C at every temperature, which is a rough stand-in for a hot or concentrated bath, and its own entropy is counted in the energy. Bringing molecules together costs a gas's entropy here, so a barrier from the separate reactants probably grows too fast with temperature, by roughly 15 kJ/mol in 100 K, and these rates give no reliable activation energy."}, "known_errors": "These calculations missed their check against measurements, in every method. On 31 measured rates of molecules in water, ωB97M-V's barriers are 13 kJ/mol (17%) off on average, which is over a hundredfold in rate. It orders 49 of 53 clearly different pairs of molecules' rates rightly, but its differences are about as far off as the measured ones are large. Against 19 etch rates of Si, Ge and their compounds, each taken as one site's barrier, it's 27 kJ/mol (30%) off, and orders only 16 of 21 clear pairs rightly, so it doesn't predict selectivities. Its 22 activation energies are 30 kJ/mol (51%) too low on average. No molecule tested an oxidation, fluoride's attack on Si, or any bond of Si or Ge but Si–O, and nothing tested HfO₂, ZrO₂, a low-k film or any III–V compound but AlN. For bonds of Ge, ωB97M-V rightly makes SiGe slower than Si in TMAH, but with a barrier 40 kJ/mol (46%) too high. That of Ge in H₂O₂ is 57 (83%) too high, which wrongly makes it slower than Si there, though it really etches far faster. In our oxidations by peroxides, ωB97M-V is on average 14 kJ/mol (about 12% of the barrier) above CCSD(T) at 100 highest saddles whose O–O is over 1.7 Å, by up to 49, but on average level with it at 292 shorter ones. So a barrier with a long O–O is probably too high, and its choice between two mechanisms with unlike O–O lengths is unreliable. The products' complex is the lowest oxidised form that was found, which may lie further steps beyond the last saddle. In our own tests, three new searches in place of the one, with an earlier and less thorough way of following them up, moved 102 barriers by 4 kJ/mol (6%) on average, 13 of them by over 10, and by at most 26. Converging and vibrating the structures again in a triple-zeta basis on every atom moved 21 smaller cases' barriers by 1.2 kJ/mol (1.4%) on average, and by at most 4. The forces leave out the grid's response. Adding it, on a finer grid, moved 34 structures' free energies by 0.3 kJ/mol on average (0.4% of a typical barrier), and by at most 3.", "separate_reactants": {"about": "The zero of every level is the cluster alone at 1 mol/L, and the etchant together with its waters at 1 mol/L, each in the continuum. That leaves out the coming together of HF and H₂O₂ from a dilute bath, whose free energy is +10 kJ/mol by ωB97M-V at 1 mol/L, from three waters round each.", "cluster": {"centre": "Ge1", "centre's_charge": 0.27, "centre's_neighbours": [{"atoms": "Ge1–Ge2", "group": "GeH₃, which leaves", "length_ang": 2.433, "bond_order": 1.0, "charge": 0.27}, {"atoms": "Ge1–H3", "group": "H", "length_ang": 1.543, "bond_order": 0.97, "charge": -0.09, "angle_from_the_leaving_atom": 111}, {"atoms": "Ge1–H4", "group": "H", "length_ang": 1.543, "bond_order": 0.97, "charge": -0.09, "angle_from_the_leaving_atom": 111}, {"atoms": "Ge1–H5", "group": "H", "length_ang": 1.543, "bond_order": 0.97, "charge": -0.09, "angle_from_the_leaving_atom": 111}], "highest_filled_eV": -9.832, "lowest_empty_eV": 1.434}, "etchant_with_its_waters": {"molecules": "H₂O₂ + HF + 3 H₂O", "highest_filled_eV": -10.851}}, "mechanism": "oxidation in one step", "lowest_path_found": [{"point": "the reactants' complex", "molecules": "Ge₂H₆ + H₂O₂ + HF + 3 H₂O", "free_energy_at_25_C_kJ_per_mol": {"ωB97M-V": 25.9, "PBE0-D3(BJ)": 21.5, "r²SCAN-D4": 26.0, "LC-ωPBE-D3(BJ)": 22.2, "ωB97M-V in C-PCM": 41.2}, "energy_without_thermal_terms_by_ωB97M-V_kJ_per_mol": -16.0, "centre": "Ge1", "centre's_charge": 0.27, "centre's_neighbours": [{"atoms": "Ge1–Ge2", "group": "GeH₃, which leaves", "length_ang": 2.434, "bond_order": 1.0, "charge": 0.27}, {"atoms": "Ge1–H9", "group": "H", "length_ang": 1.544, "bond_order": 0.96, "charge": -0.09, "angle_from_the_leaving_atom": 111}, {"atoms": "Ge1–H10", "group": "H", "length_ang": 1.542, "bond_order": 0.97, "charge": -0.09, "angle_from_the_leaving_atom": 111}, {"atoms": "Ge1–H11", "group": "H", "length_ang": 1.542, "bond_order": 0.97, "charge": -0.08, "angle_from_the_leaving_atom": 111}], "imaginary_modes_counted_as_real_per_cm": ["7i"]}, {"point": "saddle 1", "what": "Between the two ends of its descents, Ge1–O3 forms, Ge2–O3 forms, Ge1–Ge2 breaks, O3–O4 breaks and H17 moves from F5 to O4.", "unstable_mode_per_cm": "713i", "that_mode_mostly_changes": ["O4–H17", "F5–H17", "O3–O4"], "free_energy_at_25_C_kJ_per_mol": {"ωB97M-V": 170.3, "PBE0-D3(BJ)": 145.9, "r²SCAN-D4": 105.8, "LC-ωPBE-D3(BJ)": 196.6, "ωB97M-V in C-PCM": 172.3}, "energy_without_thermal_terms_by_ωB97M-V_kJ_per_mol": 130.7, "centre": "Ge1", "centre's_charge": 0.38, "centre's_neighbours": [{"atoms": "Ge1–Ge2", "group": "GeH₃(O), which leaves", "length_ang": 2.615, "bond_order": 0.68, "charge": 0.39}, {"atoms": "Ge1–O3", "group": "OH(Ge)(O)", "length_ang": 2.39, "bond_order": 0.24, "charge": -0.41, "hydrogen_bonds_accepted": 0, "angle_from_the_leaving_atom": 57}, {"atoms": "Ge1–H9", "group": "H", "length_ang": 1.535, "bond_order": 0.97, "charge": -0.08, "angle_from_the_leaving_atom": 110}, {"atoms": "Ge1–H10", "group": "H", "length_ang": 1.552, "bond_order": 0.91, "charge": -0.1, "angle_from_the_leaving_atom": 94}, {"atoms": "Ge1–H11", "group": "H", "length_ang": 1.534, "bond_order": 0.97, "charge": -0.08, "angle_from_the_leaving_atom": 122}], "other_changing_bonds": [{"atoms": "Ge2–O3", "length_ang": 2.378, "bond_order": 0.25}, {"atoms": "O3–O4", "length_ang": 1.763, "bond_order": 0.64}, {"atoms": "O4–H17", "length_ang": 1.204, "bond_order": 0.42}, {"atoms": "F5–H17", "length_ang": 1.145, "bond_order": 0.41}]}, {"point": "the products' complex", "molecules": "Ge₂H₆O + HF + 4 H₂O", "free_energy_at_25_C_kJ_per_mol": {"ωB97M-V": -339.0, "PBE0-D3(BJ)": -327.6, "r²SCAN-D4": -335.4, "LC-ωPBE-D3(BJ)": -339.8, "ωB97M-V in C-PCM": -328.1}, "energy_without_thermal_terms_by_ωB97M-V_kJ_per_mol": -386.0, "centre": "Ge1", "centre's_charge": 0.81, "centre's_neighbours": [{"atoms": "Ge1–Ge2", "group": "GeH₃(O), which leaves", "length_ang": 3.256, "bond_order": 0, "charge": 0.81}, {"atoms": "Ge1–O3", "group": "O(Ge)", "length_ang": 1.831, "bond_order": 0.71, "charge": -0.89, "hydrogen_bonds_accepted": 2}, {"atoms": "Ge1–H9", "group": "H", "length_ang": 1.533, "bond_order": 0.95, "charge": -0.09}, {"atoms": "Ge1–H10", "group": "H", "length_ang": 1.537, "bond_order": 0.94, "charge": -0.1}, {"atoms": "Ge1–H11", "group": "H", "length_ang": 1.536, "bond_order": 0.94, "charge": -0.1}]}], "barrier": {"at_25_C_kJ_per_mol": {"ωB97M-V": 170.3, "PBE0-D3(BJ)": 145.9, "r²SCAN-D4": 105.8, "LC-ωPBE-D3(BJ)": 196.6, "ωB97M-V in C-PCM": 172.3}, "range_over_the_methods_kJ_per_mol": 90.8, "that_range_as_percent_of_ωB97M-V's_barrier": 53, "by_ωB97M-V_it_runs": "from the separate reactants to saddle 1", "its_parts_by_ωB97M-V_kJ_per_mol": {"energy_in_a_vacuum": 123.7, "the_continuum": 7.0, "zero_point_energy": -7.0, "thermal_enthalpy": 2.1, "minus_T_times_entropy": 44.5}, "the_same_rise_by_the_structures'_B3LYP-D4_kJ_per_mol": 136.1}, "rates": [{"celsius": 25, "barrier_by_ωB97M-V_kJ_per_mol": 170.3, "log10_of_the_rate_per_second_with_1_mol_per_L_of_etchant_with_its_parts_together": {"ωB97M-V": -17.0, "PBE0-D3(BJ)": -12.8, "r²SCAN-D4": -5.7, "LC-ωPBE-D3(BJ)": -21.7, "ωB97M-V in C-PCM": -17.4}}, {"celsius": 80, "barrier_by_ωB97M-V_kJ_per_mol": 179.1, "log10_of_the_rate_per_second_with_1_mol_per_L_of_etchant_with_its_parts_together": {"ωB97M-V": -13.6, "PBE0-D3(BJ)": -10.0, "r²SCAN-D4": -4.1, "LC-ωPBE-D3(BJ)": -17.5, "ωB97M-V in C-PCM": -13.9}}], "net_reaction": {"about": "That bond's reaction with the neutral reagent, between separate molecules in the continuum with no explicit water, each at 1 mol/L but for water, which is pure. The path's own products may differ from these, as by taking up water. Against eight measured equilibria, ωB97M-V's net reactions are 28 kJ/mol (109%) too favourable for the four in which HF replaces a borate's OH, and 6 (47%) off on average for the rest.", "smiles": "OO + [GeH3][GeH3] >> O + [GeH3][O][GeH3]", "free_energy_at_25_C_kJ_per_mol": {"ωB97M-V": -346.6, "PBE0-D3(BJ)": -330.4, "r²SCAN-D4": -339.3, "LC-ωPBE-D3(BJ)": -344.6, "CCSD(T)": -353.3, "ωB97M-V in C-PCM": -341.0}, "energy_without_thermal_terms_by_ωB97M-V_kJ_per_mol": -359.5}, "starts_in_the_search": 17219, "doubts": ["Some of these results are doubtful; see the notes after them."], "series": ["Ge–GeH₃, with H or GeH₃ on the centre, in which what changes is the number of GeH₃ groups on the centre", "Ge–GeH₃, with H or OH on the centre, in which what changes is the number of OH groups on the centre", "Ge–GeH₃, with H or F on the centre, in which what changes is the number of F groups on the centre", "MH₃–M′H₃, in which what changes is the elements M and M′", "GeH₃–GeH₃ with each etchant"], "structures_ang": {"the separate cluster": ["Ge -0.333 -0.964 0.664", "Ge 0.333 0.964 -0.664", "H 0.904 -1.778 1.098", "H -1.261 -1.890 -0.148", "H -1.086 -0.516 1.933", "H -0.903 1.782 -1.091", "H 1.267 1.886 0.146", "H 1.079 0.516 -1.937"], "the reactants' complex": ["Ge 1.116 -2.516 1.821", "Ge -0.995 -1.319 1.636", "O 0.718 -1.322 -2.012", "O 1.201 0.022 -2.178", "F -1.935 2.593 -0.944", "O -0.519 2.434 0.984", "O -0.914 1.309 -3.116", "O 1.701 1.151 0.297", "H 2.309 -1.547 1.676", "H 1.232 -3.588 0.718", "H 1.229 -3.210 3.193", "H -2.183 -2.266 1.898", "H -1.061 -0.158 2.649", "H -1.160 -0.727 0.219", "H 0.292 -1.298 -1.134", "H 1.549 0.723 -0.579", "H 0.404 0.503 -2.561", "H -1.328 2.509 -0.107", "H -0.956 1.909 1.674", "H -1.589 0.693 -3.441", "H -1.328 1.760 -2.347", "H 1.899 0.418 0.902", "H 0.316 1.927 0.751"], "saddle 1": ["Ge 2.301 -0.499 1.603", "Ge 0.819 -2.378 0.549", "O 1.006 -0.198 -0.383", "O 0.720 0.771 -1.829", "F -1.263 -0.161 -2.677", "O -1.092 0.883 0.848", "O -3.029 -0.158 -0.700", "O 0.087 3.000 -0.446", "H 3.575 -0.316 0.767", "H 2.634 -1.328 2.872", "H 1.703 0.838 2.061", "H 1.493 -2.927 -0.716", "H -0.696 -2.205 0.381", "H 1.057 -3.366 1.723", "H 0.206 0.183 0.116", "H 0.519 1.657 -1.409", "H -0.304 0.299 -2.253", "H -1.884 0.492 0.388", "H -1.182 0.671 1.789", "H -3.246 -1.074 -0.467", "H -2.426 -0.225 -1.483", "H -0.462 2.438 0.146", "H -0.536 3.603 -0.880"], "the products' complex": ["Ge -2.813 0.540 0.020", "Ge -1.118 -2.212 -0.378", "O -1.253 -0.417 -0.045", "O 0.667 0.969 -1.563", "F 2.405 -0.941 1.585", "O 0.474 0.424 1.844", "O 2.887 -0.645 -1.089", "O 1.107 2.693 0.507", "H -2.345 1.977 0.276", "H -3.653 -0.030 1.174", "H -3.503 0.363 -1.341", "H -2.115 -2.534 -1.503", "H -1.466 -2.938 0.931", "H 0.343 -2.408 -0.796", "H -0.198 0.077 1.195", "H -0.044 0.472 -1.098", "H 2.767 -0.821 -0.130", "H 1.543 -0.332 1.713", "H 0.707 1.322 1.483", "H 1.462 0.394 -1.462", "H 2.778 -1.509 -1.515", "H 0.416 3.373 0.522", "H 0.951 2.182 -0.330"]}, "notes_on_the_results": {"doubts": ["The structures' own method gives a barrier 34 kJ/mol lower, so ωB97M-V's own saddle may lie elsewhere."]}, "run_times": ["search by a learned potential (OrbMol-v2) plus a model of solvation, 3 runs (15 to 23 atoms): 148 to 1,121 s each on 16 vCPUs (AMD EPYC, Intel Xeon).", "convergence of saddles, with the descents to their ends, by B3LYP-D4 in C-PCM water, in PySCF, 3 runs (23 atoms): 623 to 687 s each on 8 vCPUs (AMD EPYC, Intel Xeon).", "relaxation of the lowest candidates by B3LYP-D4 in C-PCM water, in PySCF, 2 runs (23 atoms): 380 to 407 s each on 8 vCPUs (AMD EPYC, Intel Xeon).", "search by a learned potential (OrbMol-v2) plus a model of solvation, 3 runs (23 atoms): 265 to 360 s each on 32 vCPUs (AMD EPYC, Intel Xeon).", "vibrations by B3LYP-D4 in C-PCM water, in PySCF, 3 runs (23 atoms): 617 to 724 s each on 16 vCPUs (AMD EPYC).", "def2-TZVPD single points in PySCF, in four functionals in SMD water, and in ωB97M-V also in C-PCM and a vacuum, 11 runs (3 to 23 atoms): 18 to 767 s each on 4 vCPUs (AMD EPYC).", "search by a learned potential (OrbMol-v2) plus a model of solvation, 4 runs (3 to 9 atoms): 10 to 60 s each on 4 vCPUs (AMD EPYC).", "relaxation of the lowest candidates by B3LYP-D4 in C-PCM water, in PySCF, 6 runs (3 to 15 atoms): 17 to 161 s each on 4 vCPUs (AMD EPYC, Intel Xeon).", "vibrations by B3LYP-D4 in C-PCM water, in PySCF, 6 runs (3 to 15 atoms): 7 to 336 s each on 4 vCPUs (AMD EPYC)."]}